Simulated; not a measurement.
{"formula": "Na2NbF6", "space_group": "P4_2/mnm", "property": "refractive index and optical absorption", "method": {"name": "r²SCAN by independent particles, moved to HSE06's gap, without excitons, local fields, phonons or spin–orbit coupling", "program": "dft", "known_error": "We have no test on magnets, and in our tests on 54 other crystals with direct gaps over 1.2 eV, it missed the refractive index measured below the gap by 3% on average."}, "notes": ["The onsets share the error of HSE06's gap. In our one test on a magnet of a 4d or 5d metal HSE06's gap was about 2 eV wider than the measured one, and in 44 magnetic insulators of 3d metals it missed by 0.7 eV on average.", "Coordinates of k are in the reciprocal axes of the conventional cell.", "The remaining notes are on the crystal's structure and ground state.", "r²SCAN can choose the wrong magnetic order, or give one to a crystal that really has none."], "caution": "Some of these results are doubtful; see the notes after them.", "values": {"refractive_index_at_long_wavelengths": 1.45, "electronic_permittivity": 2.1, "refractive_index_at_589_nm": 1.46, "refractive_index_at_589_nm_by_polarisation": {"across c": 1.45, "along c": 1.47}, "birefringence_at_long_wavelengths": 0.015, "birefringence_at_589_nm": 0.016, "abbe_number": null, "onset_of_direct_absorption_at_1_per_μm_eV": 7.85, "onset_above_band_gap_eV": 5.42, "onset_of_direct_absorption_at_10_per_μm_eV": 8.0, "direct_absorption_at_589_nm_per_μm": 0, "efficiency_of_an_ideal_solar_cell_0.5_μm_thick_by_direct_absorption_percent": 0.8}, "structure": {"cell": {"a": 4.997, "c": 10.28}, "sites": [["Na", "4e", 0, 0, 0.3326], ["Nb", "2a", 0, 0, 0], ["F", "4f", 0.275, 0.275, 0], ["F", "8j", 0.3142, 0.3142, 0.3517]], "relaxed_in": "r²SCAN", "starting_structure": "a measured one from the Crystallography Open Database"}, "ground_state": {"method": "r²SCAN", "program": "dft", "energy_above_hull_meV_per_atom": 8, "magnetic_order": "ferromagnetic", "kind_of_order_is_decided_in_this_method": false}, "notes_on_the_results": {"notes": ["Every transition is moved up by 1.55 eV, which makes the least direct gap 2.43 eV, as in HSE06. That is also its band gap.", "The transition across r²SCAN's least direct gap, at a point near k = (0.32, 0.32, 0), is forbidden or nearly so: its Kane energy 2|p|²/m is under 0.01 eV. No transition at that point up to 3.0 eV higher has a mean Kane energy of 1 eV.", "Direct absorption that is under 1 per μm, but can still matter in a thick piece, begins at the least direct gap of 2.43 eV.", "The polarisations' onsets lie close together: their spread, from where one reaches 1 per μm to where all do, is 0.03 eV.", "Up to 9 eV, the mean ε₂, smoothed, has a peak of 1.9 at 8.8 eV.", "The mean index doesn't rise from 656 nm to 486, where it is 1.46 and 1.46, so it has no Abbe number.", "Sunlight (AM1.5G) offers 7.1 mA/cm² above the band gap of 2.43 eV, of which a film 500 nm thick on a mirror, with no reflection at its front, absorbs 0.4. With only the radiative loss of a perfect absorber with that gap, a film's efficiency would be 0.8%. That is as uncertain as the absorption near the edge.", "The shift exceeds the gap that it corrects, so the strength of the absorption near the edge is uncertain. Where that absorption is strong, the index is uncertain too, even at long wavelengths. In a magnet one shift for all transitions is crude, and those within an ion's own shell, which colour many such crystals, are missing.", "The remaining notes are on the crystal's structure and ground state.", "The magnetic order is undecided, since the lowest states are too close to rank with confidence.", "Without a U, the gap in r²SCAN of a compound with moments on an open d shell can be several times too narrow."]}, "run_times": {"this_property": ["HSE06 single point with band energies (18 atoms, 36 k-points, bands at 5 k-points, spin-polarised): 34 s on 16 vCPUs (AMD EPYC).", "r²SCAN single point with independent-particle optics, 2 runs (18 atoms, 144 k-points, spin-polarised): 60 s (1 k-point for the optics, 34 empty bands) and 16 min (65 empty bands) on 4 vCPUs (AMD EPYC).", "Together these used 77 vCPU-minutes."]}}